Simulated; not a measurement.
{"formula": "W3Se2S4", "space_group": "P-6m2", "property": "infrared spectrum", "method": {"name": "r²SCAN+rVV10, from the harmonic vibrations at Γ and the Born charges, with the response to a field in r²SCAN", "program": "dft", "known_error": "In our tests of r²SCAN on 200 measured infrared and Raman lines of 41 crystals, half of the frequencies were within 1.6% and nine in ten within 7%, soft ones worst, but no intensity was compared with a measurement."}, "notes": ["By symmetry, the optical modes are 4A1′ + 4E″, seen in Raman spectra alone; 4A2″, seen in infrared spectra alone; and 4E′, seen in both Raman and infrared spectra.", "Only a few kinds of bond are examined in naming a mode's motion, so it may also stretch others.", "The lines are at their harmonic, transverse frequencies. Stability away from Γ wasn't calculated. Intensities are areas, averaged over directions and for a mole of the formula as it's written. A relative one has the largest as 100, and is null where symmetry forbids the line. Brackets give the direction of the field that is absorbed. Only the main shares of the kinetic energy are given.", "The values leave out spin–orbit coupling.", "The remaining notes are on the crystal's structure and ground state.", "With spin–orbit coupling a gap in r²SCAN+rVV10 is usually too narrow, so it needn't be nearer the real one than the gap without."], "caution": "Some of these results are doubtful; see the notes after them.", "values": {"infrared_active_lines": 8, "strongest_line_cm-1": 253, "its_intensity_km_per_mol": 31.2, "total_intensity_km_per_mol": 47.7, "highest_polar_longitudinal_frequency_cm-1": 433, "lines": [{"frequency_cm-1": 5, "symmetry": "E″", "relative_intensity": null, "raman_active": true, "kinetic_energy": "W 74%, S 26%"}, {"frequency_cm-1": 20, "symmetry": "E′ (⊥ c)", "relative_intensity": 0, "raman_active": true, "kinetic_energy": "W 62%, Se 27%"}, {"frequency_cm-1": 33, "symmetry": "A1′", "relative_intensity": null, "raman_active": true, "kinetic_energy": "W 75%, S 25%"}, {"frequency_cm-1": 34, "symmetry": "A2″ (∥ c)", "relative_intensity": 0, "raman_active": false, "kinetic_energy": "W 63%, Se 27%"}, {"frequency_cm-1": 178, "symmetry": "E″", "relative_intensity": null, "raman_active": true, "kinetic_energy": "Se 100%", "motion": "stretches W–Se"}, {"frequency_cm-1": 253, "symmetry": "E′ (⊥ c)", "relative_intensity": 100, "raman_active": true, "kinetic_energy": "Se 54%, W 46%", "motion": "stretches W–Se"}, {"frequency_cm-1": 255, "symmetry": "A1′", "relative_intensity": null, "raman_active": true, "kinetic_energy": "Se 100%", "motion": "stretches W–Se"}, {"frequency_cm-1": 292, "symmetry": "E″", "relative_intensity": null, "raman_active": true, "kinetic_energy": "S 100%", "motion": "stretches W–S"}, {"frequency_cm-1": 293, "symmetry": "E′ (⊥ c)", "relative_intensity": 0, "raman_active": true, "kinetic_energy": "S 100%", "motion": "stretches W–S"}, {"frequency_cm-1": 317, "symmetry": "A2″ (∥ c)", "relative_intensity": 6, "raman_active": false, "kinetic_energy": "Se 54%, W 46%", "motion": "stretches W–Se"}, {"frequency_cm-1": 349, "symmetry": "E″", "relative_intensity": null, "raman_active": true, "kinetic_energy": "S 74%, W 26%", "motion": "stretches W–S"}, {"frequency_cm-1": 350, "symmetry": "E′ (⊥ c)", "relative_intensity": 35, "raman_active": true, "kinetic_energy": "S 74%, W 26%", "motion": "stretches W–S"}, {"frequency_cm-1": 420, "symmetry": "A2″ (∥ c)", "relative_intensity": 0, "raman_active": false, "kinetic_energy": "S 100%", "motion": "stretches W–S"}, {"frequency_cm-1": 422, "symmetry": "A1′", "relative_intensity": null, "raman_active": true, "kinetic_energy": "S 100%", "motion": "stretches W–S"}, {"frequency_cm-1": 432, "symmetry": "A2″ (∥ c)", "relative_intensity": 12, "raman_active": false, "kinetic_energy": "S 74%, W 26%", "motion": "stretches W–S"}, {"frequency_cm-1": 434, "symmetry": "A1′", "relative_intensity": null, "raman_active": true, "kinetic_energy": "S 75%, W 25%", "motion": "stretches W–S"}]}, "structure": {"cell": {"a": 3.21, "c": 19.665}, "sites": [["W", "1a", 0, 0, 0], ["W", "2h", "1/3", "2/3", 0.3271], ["Se", "2h", "1/3", "2/3", 0.0864], ["S", "2g", 0, 0, 0.2483], ["S", "2g", 0, 0, 0.4058]], "relaxed_in": "r²SCAN+rVV10", "starting_structure": "a calculated one from the Alexandria database"}, "ground_state": {"method": "r²SCAN+rVV10", "program": "dft", "energy_above_hull_meV_per_atom": 20, "magnetic_order": "none"}, "notes_on_the_results": {"notes": ["The Born charges, as means over directions and each element's atoms, are −0.53 for W, 0.45 for Se and 0.17 for S. A line's dipole needn't follow from the mean Born charges, since their principal values run from −1.17 to −0.28 for W.", "The lowest vibration at Γ, at 5 cm⁻¹, is too near zero to tell whether the crystal would distort.", "In this method a strain lowers the structure's energy, so it is mechanically unstable, and these values are for it undistorted.", "The remaining notes are on the crystal's structure and ground state.", "At its size, the gap in r²SCAN+rVV10 is typically 20 to 40% too narrow, by our tests, and can be under half the real one."]}, "run_times": {"this_property": ["r²SCAN+rVV10 finite-difference Γ-point phonons with their ground state (9 atoms, 200 k-points): 98 s on 16 vCPUs (Intel Xeon).", "r²SCAN DFPT permittivity and Born charges with their ground state (9 atoms, 200 k-points, further k-points of its own for the field's response): 40 s on 16 vCPUs (Intel Xeon).", "Together these used 37 vCPU-minutes."]}}